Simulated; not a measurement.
{"formula": "Y3Co8Sn4", "space_group": "P6_3mc", "property": "relaxed structure and formation energy", "method": {"name": "r²SCAN", "program": "dft", "known_error": "On magnetic metals in our tests, it missed measured formation enthalpies by 0.08 eV per atom and volumes by 2% on average. Its competing phases and elements may have used one too. Put on one zero, their energies agreed within 0.13 meV per atom in nine of ten, but about one magnetic run in fifty ended in another state."}, "notes": ["A learned potential took the relaxation's first steps, and DFT finished it. No distortion of lower symmetry was looked for, except any that an order of spins or orbitals brings, so the crystal may be unstable against one.", "The values with spin–orbit coupling rest on a further run, with no atom moved and the spins started along c. All the others leave it out.", "The hull is built from a list of measured and predicted phases of these elements, in the same method. Most of those were relaxed by a learned potential and then loosely by DFT, which in a few left the potential's cell as it was.", "In our tests the cohesive energies of 22 transition metals missed by 0.4 eV per atom on average, and a compound carries its elements' errors in proportion.", "The states at the Fermi level are averaged over about 0.1 eV.", "A label such as Co1 counts that element's sites, in the structure's order.", "Our list of phases has no other structure of this formula, so none was compared.", "r²SCAN puts the magnetic metals Cr, Fe and Co too low in energy beside many of their compounds, so one that has been made can seem unstable, most of all where that element is among its competing phases. In our tests, the formation energies of CoSb, Co₂P, Zr₂Co, HfCo₂, FeGe, FeSi and Cr₃Si lay about 0.1 to 0.2 eV per atom above measured ones, but those of Pt's alloys with Cr or Fe (CrPt₃, FePt, FePt₃ and Fe₃Pt) lay about as far below. r²SCAN puts grey tin, the reference for Sn, about 0.1 eV per atom too far below white tin, the metal (against the real difference in Mehl et al., arXiv:2010.07168). So a metal's formation energy can be about 0.1 eV too high for each Sn atom, as our fit to measured intermetallics also finds, with a wide scatter. That changes its energy above the hull only where elemental Sn is a competing phase.", "r²SCAN can give a metal moments that are too large, or that the real one lacks, and can choose the wrong order."], "caution": "Some of these results are doubtful; see the notes after them.", "values": {"formation_energy_eV_per_atom": -0.273, "energy_above_hull_meV_per_atom": 83, "cohesive_energy_eV_per_atom": 4.49, "band_gap_eV": 0.0, "states_at_fermi_level_per_eV_per_atom": 0.56, "unenhanced_sommerfeld_coefficient_mJ_per_K2_per_mol_of_atoms": 1.31, "density_g_per_cm3": 7.86, "volume_Å3_per_atom": 17.09, "magnetic_order": "antiferromagnetic", "kind_of_order_is_decided_in_this_method": false, "net_moment_μB_per_formula_unit": 0.0, "formation_energy_with_spin_orbit_eV_per_atom": -0.273, "band_gap_with_spin_orbit_eV": 0.0, "states_at_fermi_level_with_spin_orbit_per_eV_per_atom": 0.56, "dimensions_of_bonding": 3, "is_polar": true, "nearest_neighbours_Å": {"Co–Co": 2.35, "Co–Sn": 2.49, "Y–Co": 3.01}, "neighbours": {"Y": "8 Co at 3.01 to 3.44 Å, 6 Sn at 3.18 to 3.28 Å and 4 Y (2 at 3.71 and 2 at 3.79 Å)", "Co1": "9 Co (3 at 2.37, 3 at 2.41 and 3 at 2.48 Å) and 3 Sn at 2.75 Å [icosahedron]", "Co2": "4 Sn (3 at 2.49 and 1 at 2.78 Å) and 6 Y (3 at 3.01 and 3 at 3.42 Å)", "Co3": "7 Co at 2.35 to 2.64 Å, 3 Sn (2 at 2.66 and 1 at 2.68 Å) and 2 Y at 3.19 Å [icosahedron]", "Co4": "4 Co (1 at 2.35, 1 at 2.48 and 2 at 2.64 Å), 4 Sn (1 at 2.72, 2 at 2.73 and 1 at 2.80 Å) and 4 Y (2 at 3.16 and 2 at 3.44 Å)", "Sn1": "4 Co (3 at 2.72 and 1 at 2.78 Å) and 6 Y (3 at 3.26 and 3 at 3.28 Å)", "Sn2": "8 Co at 2.49 to 2.80 Å and 4 Y (2 at 3.18 and 2 at 3.19 Å) [distorted icosahedron]"}, "shortest_distances_of_other_pairs_Å": {"Sn–Sn": 3.69}, "lowest_mixture_of_other_formulas": [{"formula": "Co", "share_of_atoms": 0.533}, {"formula": "YSn", "space_group": "Cmcm", "share_of_atoms": 0.267, "formation_energy_eV_per_atom": -0.853, "structure_is_by_analogy": true}, {"formula": "YSn2", "space_group": "Cmcm", "share_of_atoms": 0.2, "formation_energy_eV_per_atom": -0.639, "structure_is_from": "the Materials Project"}], "energy_above_that_mixture_meV_per_atom": 83}, "measured": ["The measured Curie temperature is about 55 K, by magnetic susceptibility, on a single crystal (Takagi et al., Science Advances, 2018).", "The measured direction of the moments is in the basal plane, at 1.5 K, by polarised small-angle neutron scattering, on a single crystal (Takagi et al., Science Advances, 2018).", "Measured: saturation moment per atom 0.1693 μB (polycrystal, 2 K, isothermal magnetisation)."], "structure": {"cell": {"a": 8.967, "c": 7.362}, "sites": [["Y", "6c", 0.4711, 0.5289, 0], ["Co", "2a", 0, 0, 0.215], ["Co", "2b", "1/3", "2/3", 0.288], ["Co", "6c", 0.0983, 0.9017, 0.9679], ["Co", "6c", 0.1586, 0.8414, 0.675], ["Sn", "2b", "1/3", "2/3", 0.6663], ["Sn", "6c", 0.173, 0.827, 0.2956]], "relaxed_in": "r²SCAN", "before_relaxation": {"source": "a calculated one from the Materials Project", "space_group": "P6_3mc", "cell": {"a": 8.925, "c": 7.448}, "sites": [["Y", "6c", 0.4713, 0.5287, 0], ["Co", "2a", 0, 0, 0.2211], ["Co", "2b", "1/3", "2/3", 0.2949], ["Co", "6c", 0.0974, 0.9026, 0.9756], ["Co", "6c", 0.1588, 0.8412, 0.6689], ["Sn", "2b", "1/3", "2/3", 0.6682], ["Sn", "6c", 0.1714, 0.8286, 0.2952]]}}, "notes_on_the_results": {"notes": ["The formation energy is relative to hcp Y (ferromagnetic in r²SCAN, unlike the real metal; the moments lower it by about 40 meV per atom), ferromagnetic fcc Co (lower in r²SCAN than its usual form) and grey Sn.", "The relaxed crystal is itself among the listed phases, one from the Materials Project, and the Materials Project or the COD lists a sample in its space group.", "The magnetic order is undecided, since the lowest states are too close to rank with confidence.", "In its magnetic order, a distortion shifts atoms by up to 0.03 Å, which is averaged out in the structure that is given."]}, "run_times": {"relaxation_and_ground_state": ["r²SCAN single point, with its SCF unconverged, 16 runs (30 atoms, spin-polarised): from 10 min (3×3×3 k-mesh) to 83 min (150 k-points, light settings) on 4 vCPUs, summing to 13 h.", "r²SCAN single point, with its SCF unconverged, 26 runs (spin-polarised, light settings): from 6.9 min (30 atoms, 150 k-points) to 36 min (60 atoms, 108 k-points) on 16 vCPUs, summing to 7.8 h.", "r²SCAN single point, 2 runs (30 atoms, spin-polarised): 4.1 min (3×3×3 k-mesh) and 5.7 min (150 k-points, light settings) on 16 vCPUs (AMD EPYC).", "r²SCAN single point, 2 runs (30 atoms, 150 k-points, spin-polarised, light settings): 9.0 to 60 min each on 4 vCPUs (AMD EPYC 9R45).", "r²SCAN single point, 32 runs (spin-polarised, light settings): from 3.9 min (30 atoms, 150 k-points) to 44 min (60 atoms, 108 k-points) on 32 vCPUs, summing to 6.6 h.", "r²SCAN single point, 26 runs (30 atoms, 150 k-points, spin-polarised, light settings): 30 s to 9.6 min each on one H100 GPU, summing to 1.7 h.", "r²SCAN relaxation (30 atoms, 5×5×5 k-mesh, spin-polarised, 7 steps): 6.8 min on 16 vCPUs (AMD EPYC).", "r²SCAN relaxation (30 atoms, 5×5×5 k-mesh, spin-polarised, 11 steps): 13 s on one H100 GPU.", "r²SCAN single point, 6 runs (30 atoms): from 54 s (150 k-points, light settings) to 7.3 min (150 k-points, spin-polarised, light settings) on 4 vCPUs (Intel Xeon), summing to 22 min.", "r²SCAN single point, 4 runs (30 atoms, spin-polarised): from 4 s to 13 s (both of those: 150 k-points, light settings) on one H100 GPU, summing to 28 s.", "r²SCAN single point, 17 runs (spin-polarised): from 56 s to 7.9 min (both of those: 30 atoms, 150 k-points, light settings) on 16 vCPUs, summing to 55 min.", "r²SCAN relaxation, with its SCF unconverged (60 atoms, 48 k-points, spin-polarised, 1 step): 3.8 min on one H100 GPU.", "r²SCAN relaxation (60 atoms, 48 k-points, spin-polarised, 6 steps): 2.3 h on 32 vCPUs (AMD EPYC).", "r²SCAN relaxation (30 atoms, 5×5×5 k-mesh, spin-polarised, 2 steps): 25 s on one H100 GPU.", "r²SCAN single point with band energies (60 atoms, 126 k-points, bands at 78 k-points, spin-polarised): 19 s on one H100 GPU.", "r²SCAN single point with density of states (60 atoms, 24 k-points, 192-point k-mesh for the density of states, spin-polarised): 4.9 min on 16 vCPUs (AMD EPYC).", "r²SCAN+SOC single point with density of states (60 atoms, 24 k-points, 192-point k-mesh for the density of states): 4.0 min on one H100 GPU.", "Together these used 491 vCPU-hours and 1.9 h of an H100."]}}